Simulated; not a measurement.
{"material": "amorphous Hf₅₀Si₂₃Lu₁₄Al₁₃ oxide", "family": "amorphous high-κ oxides", "design": {"base": "Hf", "second": "Lu", "second_percent": 14, "third": "Si", "third_percent": 23, "fourth": "Al", "fourth_percent": 13, "nitrogen": 0}, "nominal_atomic_percent": {"Al": 4.54, "Hf": 17.45, "Lu": 4.89, "O": 65.1, "Si": 8.03}, "method": "One cell of this glass, which learned potentials quenched from the melt and DFT then relaxed. One cell's values scatter about the glass's. Springs kept the hot anions from pairing. So fast a quench leaves more disorder than a real glass has, and the composition may really crystallise or unmix. VASP then calculated the cells in r²SCAN+rVV10 at one k-point, without spin. A cell counts as relaxed if no force is over 0.15 eV/Å. A learned potential proposes how the ions follow a strain or a field, and directions in which it slides are pinned. That can leave one cell's modulus a fifth too high. The moduli are Voigt's averages, an upper bound. Neighbours are counted within 1.32 times the cation's usual distance to its three nearest anions, and their means are over the cations. The mean bond length averages each kind of bond's median. The formation energy is from the elements' crystals and molecules, whose runs had their own cutoff and k-meshes, with no correction. The electrons' responses are plain r²SCAN's. The spectrum is of independent electrons on a finer mesh, with the empty bands raised by HSE06's shift. Tauc's line is fitted where α is 30,000 to 200,000 per cm, and no gap is given where it ends well below the cells' lowest transitions. The index is at 633 nm, from ε∞ in a finite field, with that spectrum's dispersion.", "check_against_measurements": {"summary": "Against measurements on dense films and bulk glasses of oxides and oxynitrides, this method's mean error, and its root-mean-square error in a change, were: density 1% low and 5% (45 cases); Young's modulus 18% low and 21% (29 cases); index 1% high and 3% (34 cases); dielectric constant κ 3% low and 37% (76 cases); Tauc gap 13% low and 23% (31 cases, and 1 with no value). Over amorphous materials of all sorts, they were 1% high and 2% for 50 bond lengths, and 1% high and 13% for 53 coordination numbers. No formation energy or thermal conductivity was compared.", "properties": {"density": {"bar": "met", "least_change_taken_as_resolved": "12%"}, "Young's modulus": {"bar": "missed, with an error in a change of 21% (23% among films), against a bar of 11% and 64% for predicting no change", "least_change_taken_as_resolved": "26%"}, "refractive index": {"bar": "missed, with an error in a change of 4.1% among films, against a bar of 3.5% and 19% for predicting no change", "least_change_taken_as_resolved": "7%"}, "dielectric constant κ": {"bar": "missed, with an error in a change of 37% (45% among films), against a bar of 15% and 90% for predicting no change", "least_change_taken_as_resolved": "57%"}, "Tauc gap": {"bar": "missed, with an error in a change of 23%, against a bar of 9% and 39% for predicting no change", "least_change_taken_as_resolved": "26%"}, "mean bond length": {"bar": "missed, with an error in a change of 2.7% among films, against a bar of 2% and 22% for predicting no change", "least_change_taken_as_resolved": "4%"}, "mean coordination number": {"bar": "missed, with an error in a change of 13% (15% among films), against a bar of 10% and 69% for predicting no change", "least_change_taken_as_resolved": "17%"}}}, "atoms_in_the_cell": {"Al": 5, "Hf": 18, "Lu": 5, "O": 67, "Si": 8}, "density_g_per_cm3": 7.182, "youngs_modulus_gpa": 125.362, "mean_coordination": 5.639, "mean_bond_length_angstrom": 2.018, "formation_energy_ev_per_atom": -3.5, "static_dielectric_constant": 13.426, "refractive_index": 1.905, "tauc_gap_ev": 5.681, "bulk_modulus_gpa": 89.045, "shear_modulus_gpa": 49.536, "electronic_dielectric_constant": 3.542, "hse06_gap_between_levels_at_gamma_ev": 5.453, "failures": [], "structure_from_the_learned_potential": {"cubic_cell_side_angstrom": 10.931, "positions_angstrom": {"Al": [[10.751, 3.572, 6.336], [1.689, 9.12, 8.539], [0.658, 7.453, 10.657], [6.566, 2.072, 10.38], [4.006, 8.039, 2.693]], "Hf": [[4.824, 5.108, 1.741], [1.022, 4.561, 0.834], [0.533, 8.134, 2.563], [9.893, 9.098, 7.689], [8.062, 3.659, 1.603], [9.186, 0.676, 10.652], [8.364, 8.18, 0.031], [1.062, 5.964, 7.786], [3.53, 3.73, 9.763], [7.624, 4.095, 6.323], [9.564, 6.812, 5.153], [6.275, 9.45, 5.563], [9.552, 4.511, 9.588], [0.738, 1.738, 9.093], [4.201, 1.877, 1.551], [4.218, 6.759, 7.54], [6.581, 5.185, 9.462], [8.397, 1.131, 7.469]], "Lu": [[6.44, 10.167, 1.632], [4.814, 1.81, 7.028], [6.208, 9.46, 8.81], [0.804, 0.547, 5.651], [1.941, 5.588, 4.17]], "O": [[1.134, 4.993, 6.017], [0.284, 0.853, 0.202], [4.286, 9.119, 1.21], [9.141, 2.68, 6.474], [8.126, 6.243, 10.253], [10.136, 9.006, 3.95], [4.637, 7.803, 9.509], [7.742, 6.854, 4.268], [3.811, 6.806, 1.104], [0.84, 3.95, 2.746], [1.069, 9.968, 2.028], [3.4, 1.602, 10.636], [9.895, 4.261, 0.728], [8.612, 10.116, 0.797], [1.405, 3.391, 10.083], [6.184, 4.541, 4.967], [2.373, 7.684, 7.683], [5.338, 6.862, 3.057], [7.134, 10.529, 7.01], [7.467, 8.028, 1.951], [0.013, 6.543, 3.793], [4.032, 3.235, 5.781], [9.168, 3.322, 3.203], [2.949, 5.237, 8.504], [5.022, 0.138, 5.58], [2.308, 1.394, 2.003], [10.497, 7.206, 6.945], [2.573, 0.069, 4.634], [8.561, 8.636, 5.939], [10.728, 4.387, 7.958], [2.404, 7.645, 3.356], [5.749, 3.262, 1.712], [3.857, 4.603, 3.524], [9.794, 2.479, 9.471], [2.054, 10.787, 9.192], [4.661, 0.051, 8.622], [6.531, 9.039, 10.791], [2.993, 2.071, 8.338], [7.581, 10.093, 4.029], [9.333, 4.93, 5.599], [7.023, 5.429, 2.004], [0.643, 2.003, 7.172], [4.791, 0.609, 2.996], [0.309, 5.874, 9.86], [2.29, 8.286, 10.393], [7.503, 0.937, 9.361], [0.815, 9.836, 7.085], [10.781, 1.317, 2.722], [5.482, 8.293, 6.963], [3.848, 5.916, 5.679], [5.733, 5.476, 7.699], [6.798, 2.352, 6.94], [0.158, 8.462, 9.214], [10.29, 7.999, 0.839], [4.966, 5.097, 10.591], [0.28, 2.638, 4.852], [5.364, 2.918, 9.265], [5.66, 0.9, 0.49], [4.682, 9.223, 3.985], [9.889, 0.123, 8.641], [7.537, 3.681, 10.457], [3.16, 3.954, 0.953], [8.056, 1.781, 0.949], [8.12, 4.696, 8.148], [8.346, 8.748, 8.957], [9.568, 0.008, 5.765], [1.213, 6.466, 1.261]], "Si": [[10.704, 2.83, 3.351], [4.083, 10.776, 4.247], [0.955, 0.607, 1.717], [3.826, 8.021, 0.005], [3.401, 0.757, 9.277], [4.57, 4.547, 5.05], [6.971, 6.826, 2.877], [8.989, 9.775, 4.77]]}}, "structure_relaxed_by_dft": {"cubic_cell_side_angstrom": 10.847, "positions_angstrom": {"Al": [[10.784, 3.451, 6.356], [1.715, 9.014, 8.337], [0.731, 7.387, 10.569], [6.496, 2.03, 10.287], [3.962, 7.986, 2.63]], "Hf": [[4.757, 5.022, 1.754], [1.006, 4.528, 0.794], [0.578, 8.216, 2.533], [9.778, 9.01, 7.671], [7.963, 3.681, 1.566], [9.081, 0.642, 10.6], [8.312, 8.131, 0.181], [1.01, 5.974, 7.746], [3.477, 3.658, 9.648], [7.397, 4.2, 6.396], [9.359, 6.858, 5.122], [6.463, 9.211, 5.496], [9.466, 4.425, 9.487], [0.737, 1.644, 9.028], [4.161, 1.864, 1.552], [4.222, 6.639, 7.384], [6.561, 5.409, 9.447], [8.478, 1.247, 7.42]], "Lu": [[6.385, 10.123, 1.747], [4.839, 1.671, 7.033], [6.275, 9.445, 8.751], [0.836, 0.479, 5.457], [1.819, 5.569, 4.067]], "O": [[0.994, 4.997, 5.935], [0.257, 0.935, 0.219], [4.267, 9.014, 1.139], [9.061, 2.928, 6.49], [8.098, 6.183, 10.486], [10.315, 9.412, 3.869], [4.816, 7.522, 9.442], [7.3, 7.237, 4.511], [3.793, 6.69, 1.05], [0.736, 3.974, 2.721], [1.269, 9.95, 1.864], [3.234, 1.459, 10.621], [9.807, 4.145, 0.683], [8.573, 10.071, 0.953], [1.356, 3.33, 9.989], [6.028, 4.439, 4.91], [2.436, 7.622, 7.47], [5.146, 6.72, 3.07], [7.278, 10.386, 6.987], [7.351, 7.93, 2.044], [10.742, 6.691, 3.753], [3.935, 3.048, 5.755], [9.033, 3.229, 3.151], [2.917, 5.202, 8.417], [5.16, 0.01, 5.579], [2.261, 1.544, 2.104], [10.29, 7.091, 6.882], [2.692, 10.79, 4.632], [8.695, 8.784, 5.781], [10.744, 4.304, 7.936], [2.385, 7.644, 3.339], [5.733, 3.234, 1.655], [3.715, 4.418, 3.461], [9.611, 2.383, 9.248], [1.965, 10.62, 9.11], [4.54, 10.74, 8.55], [6.53, 9.024, 10.761], [2.887, 1.957, 8.281], [7.594, 10.158, 3.912], [8.803, 5.08, 5.307], [6.994, 5.371, 2.277], [0.543, 1.856, 7.099], [4.814, 0.662, 3.021], [0.321, 5.79, 9.826], [2.383, 8.137, 10.181], [7.419, 0.824, 9.291], [0.755, 9.711, 6.936], [10.69, 1.263, 2.738], [5.563, 8.147, 6.914], [3.73, 5.759, 5.603], [5.713, 5.282, 7.596], [6.795, 2.342, 6.979], [0.265, 8.22, 9.014], [10.306, 8.071, 0.782], [4.97, 4.919, 10.5], [0.307, 2.626, 4.81], [5.182, 2.642, 9.183], [5.577, 0.87, 0.494], [4.83, 9.13, 3.841], [9.859, 0.026, 8.661], [7.402, 3.712, 10.247], [3.107, 3.917, 0.911], [7.927, 1.819, 0.855], [8.128, 5.041, 8.117], [8.333, 8.523, 8.979], [9.456, 0.345, 5.652], [1.213, 6.438, 1.289]], "Si": [[10.575, 2.801, 3.33], [4.214, 10.64, 4.258], [0.989, 0.67, 1.698], [3.89, 7.88, 10.789], [3.331, 0.659, 9.243], [4.423, 4.363, 4.988], [6.775, 6.805, 3.035], [9.031, 10.002, 4.631]]}}, "run_times": ["melt and quench on the learned potential PET-MAD-S 1.6 (with VASP's single points, to correct its pressure), 6 runs (98 to 103 atoms): 5,618 to 10,537 s each on 4 vCPUs (AMD EPYC).", "r²SCAN+rVV10 relaxation in VASP, 6 runs (98 to 103 atoms): 883 to 6,948 s each on 16 vCPUs (AMD EPYC, Intel Xeon).", "r²SCAN response to a field in VASP, 4 runs (98 to 103 atoms): 1,069 to 4,634 s each on 16 vCPUs (AMD EPYC, Intel Xeon).", "r²SCAN+rVV10 force constants in VASP, 4 runs (98 to 103 atoms): 605 to 998 s each on 16 vCPUs (AMD EPYC, Intel Xeon).", "r²SCAN+rVV10 elastic constants in VASP, 6 runs (98 to 103 atoms): 1,224 to 2,255 s each on 16 vCPUs (AMD EPYC, Intel Xeon).", "HSE06 levels in VASP, 4 runs (98 to 103 atoms): 225 to 374 s each on 16 vCPUs (AMD EPYC, Intel Xeon).", "r²SCAN optical spectrum in VASP, 4 runs (98 to 103 atoms): 676 to 1,318 s each on 16 vCPUs (AMD EPYC, Intel Xeon)."]}